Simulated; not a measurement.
{"formula": "Co2P2O7", "space_group": "P-1", "property": "magnetic ground state among collinear orders", "method": {"name": "r²SCAN+U (U = 2.3 eV on Co)", "program": "dft", "known_error": "On oxides and halides with a U in our tests, it told rightly whether a magnet has a net moment or is an antiferromagnet in 158 of 184, missed measured ordered moments by 0.3 μB on average, and gave an order to 10 of 11 that really have none. Its competing phases and elements may have used any of our builds. Put on one zero, their energies agreed within 0.13 meV per atom in nine of ten, but about one magnetic run in fifty ended in another state."}, "notes": ["The moments are spins alone, and a site's is that within a sphere whose radius is about 0.4 of its atom's shortest bond.", "The crystal's structure is within 0.1 Å of space group C2/m.", "In our tests on oxides, the gap in r²SCAN with a U missed measured ones by 0.5 eV on average, and was about as often too wide as too narrow."], "caution": "Some of these results are doubtful; see the notes after them.", "values": {"magnetic_order": "antiferromagnetic", "kind_of_order_is_decided_in_this_method": true, "net_moment_μB_per_formula_unit": 0.0, "site_moments_μB": {"Co": [2.63, -2.63]}, "list_of_orders": [{"order": "the ground state's order (spins opposed in all of the Co–Co pairs at 3.16 Å, all at 3.39 Å, all at 3.44 Å and all at 4.50 Å)", "energy_meV_per_magnetic_atom": -2.7}, {"order": "spins opposed in none of the Co–Co pairs at 3.16 Å, all at 3.39 Å, none at 3.44 Å and none at 4.50 Å", "energy_meV_per_magnetic_atom": -2.2}, {"order": "spins opposed in none of the Co–Co pairs at 3.16 Å, all at 3.39 Å, all at 3.44 Å and none at 4.50 Å", "energy_meV_per_magnetic_atom": -2.2}, {"order": "spins opposed in none of the Co–Co pairs at 3.16 Å, all at 3.39 Å, none at 3.44 Å and all at 4.50 Å", "energy_meV_per_magnetic_atom": -2.0}, {"order": "parallel spins", "energy_meV_per_magnetic_atom": 0}]}, "structure": {"cell": {"a": 4.496, "b": 5.278, "c": 5.306, "alpha": 103.89, "beta": 97.86, "gamma": 98.05}, "sites": [["Co", "2i", 0.4953, 0.3082, 0.6871], ["P", "2i", 0.0926, 0.7794, 0.7838], ["O", "1a", 0, 0, 0], ["O", "2i", 0.2126, 0.379, 0.376], ["O", "2i", 0.2757, 0.6173, 0.9258], ["O", "2i", 0.2803, 0.9233, 0.6241]], "relaxed_in": "r²SCAN+U (U = 2.3 eV on Co)", "starting_structure": "a calculated one from the Materials Project"}, "ground_state": {"method": "r²SCAN+U", "program": "dft", "energy_above_hull_meV_per_atom": 8}, "notes_on_the_results": {"notes": ["By their coarse meshes of k-points, the list's energies can be several meV off.", "The crystal lies 8 meV per atom above another structure of this formula, a measured one (COD 2006658) in space group P2_1/c.", "Spins are opposed in all of the Co–Co pairs at 3.16 Å and in all at 3.39 Å. The spins form alternating (1 −2 0) layers, 2.4 Å apart.", "This is the lowest state found from 17 collinear starts. The list's distances and energies, per Co, are from rougher runs with fewer k-points, on the structure relaxed from parallel spins. With the two compared states relaxed and with the full k-points, this state lies 2.8 meV per Co below parallel spins. The list leaves out further states, from −1.8 up.", "The electrons with a U may settle in several states, and this is the lowest that a search found in this cell."]}}